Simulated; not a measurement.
{"material": "amorphous B₂Ba₂O₅ on GaN", "family": "amorphous insulators on GaN and silicon carbide", "design": {"channel": "GaN", "host": "Ba", "guest": "B", "share": 0.5, "nitrogen": 0}, "what": "one cell of amorphous B₂Ba₂O₅", "formula": "Ba24B24O60", "method": "Quenched from the melt with the learned potential PET-MAD, which also gave the vibrations, and relaxed with its cell in r²SCAN (our DFT code). The gap with vibrations is from one snapshot, so its difference from the gap at rest is noisy. A gap is at Γ. It passes over one filled level for every 20 anions, and up to as many empty ones that are spread over fewer than ten atoms. The optical permittivity is from r²SCAN in VASP.", "check_against_measurements": {"summary": "Barriers for holes were compared with 18 photoemission values from three groups, mostly of simple oxides on GaN. A change of insulator within one group's values was 0.63 eV off, against 1.03 eV for predicting no change, but among the metal oxides alone it was hardly better than predicting no change. Barriers for electrons failed the same check (1.6 eV off, no better than no change), and oxynitrides, the interface's own dipole and the other properties are unchecked.", "properties": {"barrier for holes": {"bar": "missed, with an error in a change of 0.63 eV, where 0.5 was allowed and predicting no change gives 1.03", "least_change_taken_as_resolved": "0.65 eV"}}, "failed": {"barrier for electrons": "an error in a change of 1.63 eV, against a bar of 0.50 and 1.60 for predicting no change"}}, "known_limit": "Against 12 measured cases on GaN and SiC, ten of this method's conduction edges were within about 0.8 eV, as often high as low. MgO's was about 3 eV too low, and that of an oxide of Al and Ti 1.5 eV too high. So a change in the barrier for electrons between insulators was no better than predicting none.", "caveats": ["By our own rule, a cell is partly crystallised if its cations' strongest Bragg peak is over half a perfect crystal's. Glassy ones have 0.15 to 0.4 of it, and some lie between.", "The hybrid's gaps of these glasses can miss those of real films by about 2 eV either way. Silica's is 9.9 eV against a measured 8.9 (Afanas'ev and Stesmans, 2000), and MgO's barriers on GaN are 2.3 eV for holes and 0.1 for electrons, against a measured 1.2 and 2.8 (Supardan and colleagues, 2019)."], "quench_ps": 13.8, "partly_crystallised": false, "density_g_cm3": 3.821, "optical_permittivity_zz": 2.57, "gap_ev": {"r2scan": 3.495, "hse06": 4.368, "dielectric_dependent_pbe0": 6.266, "dielectric_dependent_pbe0_with_vibrations": 5.708}, "cations": {"B": {"anions_around": 2.708, "median_bond_angstrom": 1.361}, "Ba": {"anions_around": 6.875, "median_bond_angstrom": 2.768}}, "largest_force_left_ev_angstrom": 0.059, "structure_from_learned_potential": {"lattice_angstrom": [[12.751, 0.0, 0.0], [0.0, 12.751, 0.0], [0.0, 0.0, 12.751]], "sites_fractional": [["Ba", 0.8593, 0.227, 0.3064], ["B", 0.0272, 0.0144, 0.2816], ["Ba", 0.864, 0.3678, 0.0249], ["O", 0.416, 0.4556, 0.1217], ["B", 0.4391, 0.5611, 0.1017], ["O", 0.7058, 0.106, 0.4117], ["B", 0.6086, 0.3029, 0.858], ["Ba", 0.8661, 0.0474, 0.5312], ["O", 0.5856, 0.7479, 0.895], ["O", 0.1535, 0.8852, 0.434], ["O", 0.0986, 0.4779, 0.2794], ["Ba", 0.8518, 0.8832, 0.1884], ["O", 0.2202, 0.1057, 0.8624], ["O", 0.1174, 0.0464, 0.3444], ["O", 0.8404, 0.9551, 0.7169], ["O", 0.9283, 0.1646, 0.0686], ["Ba", 0.3807, 0.726, 0.8513], ["Ba", 0.2085, 0.8321, 0.2477], ["B", 0.3629, 0.0019, 0.1535], ["Ba", 0.3401, 0.5018, 0.3115], ["B", 0.1167, 0.9842, 0.4405], ["B", 0.1504, 0.6078, 0.7977], ["O", 0.0608, 0.2968, 0.3002], ["O", 0.2715, 0.9854, 0.0872], ["Ba", 0.1055, 0.2402, 0.4991], ["O", 0.6028, 0.4661, 0.5874], ["O", 0.3035, 0.8695, 0.7005], ["B", 0.0276, 0.3935, 0.2668], ["B", 0.1338, 0.3804, 0.0142], ["O", 0.4742, 0.5465, 0.4737], ["O", 0.0644, 0.4481, 0.9975], ["O", 0.6608, 0.9606, 0.1589], ["O", 0.7129, 0.3134, 0.8298], ["O", 0.9322, 0.7227, 0.5815], ["O", 0.397, 0.9187, 0.2097], ["Ba", 0.3689, 0.4191, 0.9208], ["O", 0.2055, 0.4107, 0.5815], ["B", 0.3681, 0.9432, 0.7112], ["O", 0.4525, 0.631, 0.1811], ["B", 0.8257, 0.1399, 0.0778], ["Ba", 0.7271, 0.098, 0.8259], ["O", 0.668, 0.1798, 0.5828], ["O", 0.1975, 0.8287, 0.0134], ["Ba", 0.0463, 0.0122, 0.9726], ["O", 0.0488, 0.9682, 0.1884], ["Ba", 0.541, 0.7947, 0.089], ["B", 0.8829, 0.6442, 0.5469], ["O", 0.43, 0.0183, 0.728], ["O", 0.3543, 0.3851, 0.709], ["O", 0.6131, 0.0217, 0.9866], ["O", 0.9097, 0.7924, 0.0114], ["B", 0.9279, 0.9885, 0.773], ["Ba", 0.7745, 0.3599, 0.6165], ["O", 0.4016, 0.1007, 0.1552], ["O", 0.2298, 0.5637, 0.8366], ["O", 0.4934, 0.3619, 0.4764], ["O", 0.448, 0.5917, 0.9962], ["O", 0.7138, 0.4556, 0.1169], ["O", 0.7905, 0.0378, 0.0464], ["O", 0.752, 0.2088, 0.1139], ["Ba", 0.5798, 0.3225, 0.1302], ["B", 0.3938, 0.23, 0.368], ["Ba", 0.5355, 0.0331, 0.3161], ["O", 0.9286, 0.0837, 0.8216], ["B", 0.6032, 0.7304, 0.7901], ["B", 0.6778, 0.8091, 0.376], ["B", 0.6791, 0.1831, 0.4778], ["O", 0.3995, 0.1507, 0.4365], ["O", 0.0738, 0.6626, 0.7693], ["O", 0.5956, 0.8489, 0.4126], ["O", 0.9049, 0.2414, 0.5119], ["O", 0.6603, 0.2872, 0.4265], ["O", 0.562, 0.3723, 0.9277], ["B", 0.5548, 0.305, 0.4094], ["Ba", 0.0711, 0.663, 0.0254], ["B", 0.8415, 0.7074, 0.026], ["Ba", 0.4302, 0.0817, 0.9378], ["O", 0.5485, 0.2182, 0.8228], ["O", 0.5031, 0.2594, 0.3265], ["O", 0.3754, 0.8837, 0.972], ["Ba", 0.6114, 0.6687, 0.565], ["O", 0.0101, 0.9181, 0.7876], ["O", 0.9306, 0.4069, 0.2239], ["O", 0.0749, 0.0274, 0.5279], ["O", 0.2301, 0.1746, 0.6776], ["O", 0.9304, 0.0295, 0.3224], ["B", 0.2213, 0.1394, 0.7691], ["B", 0.5247, 0.4649, 0.5167], ["B", 0.6815, 0.0084, 0.0658], ["Ba", 0.8081, 0.5698, 0.2434], ["O", 0.2057, 0.3141, 0.0282], ["O", 0.7576, 0.7133, 0.0937], ["O", 0.8283, 0.5671, 0.518], ["O", 0.003, 0.6328, 0.2158], ["O", 0.3127, 0.2838, 0.3296], ["O", 0.6948, 0.6819, 0.7567], ["B", 0.2806, 0.893, 0.02], ["B", 0.2788, 0.4001, 0.646], ["O", 0.5238, 0.749, 0.7189], ["O", 0.8649, 0.6171, 0.9702], ["B", 0.0937, 0.584, 0.2448], ["Ba", 0.1095, 0.845, 0.6281], ["Ba", 0.6623, 0.5584, 0.9477], ["Ba", 0.4577, 0.2088, 0.6339], ["Ba", 0.8741, 0.758, 0.7955], ["Ba", 0.2019, 0.1863, 0.2001], ["O", 0.7596, 0.7636, 0.345], ["O", 0.1889, 0.6314, 0.2335]]}, "structure_after_r2scan": {"lattice_angstrom": [[11.948, -0.194, 0.007], [-0.194, 12.869, 0.799], [0.007, 0.799, 12.814]], "sites_fractional": [["Ba", 0.8654, 0.2144, 0.3049], ["B", 0.0284, 0.0069, 0.2927], ["Ba", 0.8444, 0.382, 0.0365], ["O", 0.4178, 0.4591, 0.0666], ["B", 0.3684, 0.5554, 0.0474], ["O", 0.7091, 0.0874, 0.4322], ["B", 0.6118, 0.3205, 0.8504], ["Ba", 0.8886, 0.0374, 0.5456], ["O", 0.5661, 0.7576, 0.8924], ["O", 0.1687, 0.8872, 0.4497], ["O", 0.0981, 0.4806, 0.2943], ["Ba", 0.8581, 0.8516, 0.2183], ["O", 0.2099, 0.1102, 0.8598], ["O", 0.1272, 0.0473, 0.3432], ["O", 0.8258, 0.9419, 0.7322], ["O", 0.945, 0.1782, 0.0842], ["Ba", 0.3411, 0.7436, 0.8829], ["Ba", 0.2019, 0.8301, 0.2662], ["B", 0.3653, 0.0042, 0.1592], ["Ba", 0.345, 0.4957, 0.2847], ["B", 0.1394, 0.9881, 0.4462], ["B", 0.134, 0.5895, 0.7899], ["O", 0.0739, 0.2995, 0.2859], ["O", 0.2699, 0.9936, 0.0914], ["Ba", 0.1469, 0.2451, 0.4833], ["O", 0.6108, 0.4379, 0.5372], ["O", 0.3507, 0.8961, 0.7059], ["B", 0.0306, 0.397, 0.267], ["B", 0.1317, 0.3904, 0.9829], ["O", 0.5095, 0.5604, 0.4164], ["O", 0.0528, 0.4528, 0.9836], ["O", 0.6731, 0.9565, 0.1736], ["O", 0.6832, 0.2939, 0.7744], ["O", 0.9498, 0.7197, 0.6126], ["O", 0.4008, 0.9153, 0.2149], ["Ba", 0.3651, 0.4406, 0.8547], ["O", 0.2579, 0.4437, 0.4905], ["B", 0.4106, 0.9739, 0.7233], ["O", 0.4202, 0.6411, 0.0834], ["B", 0.837, 0.143, 0.0872], ["Ba", 0.7096, 0.0845, 0.8084], ["O", 0.6816, 0.1596, 0.5955], ["O", 0.1877, 0.8397, 0.0294], ["Ba", 0.0292, 0.0025, 0.9815], ["O", 0.0472, 0.9677, 0.2012], ["Ba", 0.5448, 0.8159, 0.0835], ["B", 0.9003, 0.6411, 0.5815], ["O", 0.4692, 0.0519, 0.7439], ["O", 0.389, 0.463, 0.6406], ["O", 0.6165, 0.0231, 0.9994], ["O", 0.9012, 0.7914, 0.0276], ["B", 0.9226, 0.9792, 0.7776], ["Ba", 0.807, 0.3459, 0.6002], ["O", 0.4086, 0.1022, 0.1598], ["O", 0.1708, 0.5088, 0.7598], ["O", 0.546, 0.3953, 0.3698], ["O", 0.2739, 0.5663, 0.9852], ["O", 0.6868, 0.4334, 0.1561], ["O", 0.8087, 0.0435, 0.0537], ["O", 0.7497, 0.1963, 0.1219], ["Ba", 0.5473, 0.2975, 0.1212], ["B", 0.398, 0.2385, 0.3661], ["Ba", 0.5508, 0.0117, 0.3242], ["O", 0.9227, 0.0754, 0.8117], ["B", 0.5744, 0.6943, 0.8144], ["B", 0.6498, 0.7698, 0.4027], ["B", 0.6885, 0.1635, 0.4908], ["O", 0.3764, 0.2101, 0.4676], ["O", 0.1045, 0.6767, 0.8164], ["O", 0.5708, 0.8122, 0.4444], ["O", 0.9267, 0.2306, 0.5031], ["O", 0.68, 0.27, 0.4331], ["O", 0.64, 0.3818, 0.9268], ["B", 0.5845, 0.296, 0.3797], ["Ba", 0.0773, 0.6522, 0.0431], ["B", 0.829, 0.7049, 0.0493], ["Ba", 0.4222, 0.1039, 0.9432], ["O", 0.5, 0.2796, 0.849], ["O", 0.5195, 0.2222, 0.3368], ["O", 0.3733, 0.9045, 0.9759], ["Ba", 0.5647, 0.6163, 0.6045], ["O", 0.0129, 0.9147, 0.7909], ["O", 0.9268, 0.412, 0.2263], ["O", 0.1141, 0.034, 0.5324], ["O", 0.2489, 0.2329, 0.6946], ["O", 0.9285, 0.0085, 0.3406], ["B", 0.2231, 0.1715, 0.7757], ["B", 0.558, 0.4691, 0.4456], ["B", 0.6937, 0.0115, 0.077], ["Ba", 0.7826, 0.5447, 0.2765], ["O", 0.2055, 0.3222, 0.9849], ["O", 0.7404, 0.7049, 0.1195], ["O", 0.8475, 0.5616, 0.5573], ["O", 0.9922, 0.6417, 0.2515], ["O", 0.3338, 0.282, 0.288], ["O", 0.6694, 0.6866, 0.7568], ["B", 0.2758, 0.9064, 0.0296], ["B", 0.32, 0.4558, 0.5668], ["O", 0.4829, 0.6252, 0.7994], ["O", 0.8478, 0.617, 0.0], ["B", 0.0892, 0.5907, 0.2685], ["Ba", 0.1373, 0.8519, 0.6501], ["Ba", 0.6205, 0.5619, 0.0076], ["Ba", 0.4896, 0.2595, 0.6374], ["Ba", 0.8616, 0.7494, 0.8123], ["Ba", 0.1871, 0.1914, 0.1732], ["O", 0.7329, 0.7303, 0.3643], ["O", 0.1918, 0.6388, 0.2464]]}, "run_times": ["r²SCAN and HSE06 on the channel's crystal in our DFT code (4 atoms): 11 s on 16 vCPUs (Intel Xeon).", "melt, quench and vibrations of the glass with PET-MAD, 6 runs (108 atoms): 2,261 to 2,433 s each on 4 vCPUs (AMD EPYC).", "r²SCAN relaxation of the glass in our DFT code, 6 runs (108 atoms): 517 to 604 s each on 16 vCPUs (AMD EPYC).", "levels of the glass in our DFT code, once with HSE06 and twice with dielectric-dependent PBE0, 6 runs (108 atoms): 249 to 600 s each on 16 vCPUs (AMD EPYC, Intel Xeon).", "melt and quench of the insulator on the channel with PET-MAD, 10 runs (294 atoms): 1,033 to 1,606 s each on 16 vCPUs (AMD EPYC).", "r²SCAN relaxation of the stack in our DFT code, 10 runs (384 atoms): 572 to 1,933 s each on 16 vCPUs (AMD EPYC, Intel Xeon)."]}